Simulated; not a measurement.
{"formula": "CaCuCrS3", "space_group": "P2_1/m", "property": "electric field gradients and quadrupole couplings", "method": {"name": "r²SCAN", "program": "dft", "known_error": "In our tests on 74 crystals, none a known magnet or with a U, 83 quadrupole couplings lay typically 10% from the measured ones, but small ones can be far off, and in four salts with nearly degenerate d orbitals Fe's Mössbauer splittings were mostly 1.6 to 3 times too large."}, "notes": ["The gradients are for atoms at rest. Vzz is the tensor's principal value of largest size. A coupling is the size of eQVzz/h, for the isotope's tabulated quadrupole moment Q (Stone, IAEA, INDC(NDS)-0833, 2021). A site's number counts its element's sites in the structure's order.", "The gradients are those of the magnetic state, whose order, uneven filling of the orbitals or slight distortion can give a site a gradient or an asymmetry that the structure's symmetry forbids. Where it makes a site's atoms differ, the largest is given. An NQR line leaves out the hyperfine field of that order, which would split it.", "The remaining notes are on the crystal's structure and ground state.", "r²SCAN can choose the wrong magnetic order, or give one to a crystal that really has none."], "caution": "Some of these results are doubtful; see the notes after them.", "values": {"sites": {"Ca": {"Vzz_1e21_V_per_m2": 1.19, "asymmetry": 0.2, "isotope": "43Ca", "quadrupole_coupling_size_MHz": 1.18, "highest_NQR_line_MHz": 0.251}, "Cu": {"Vzz_1e21_V_per_m2": -1.1, "asymmetry": 0.93, "Vzz_axis": "along b", "isotope": "63Cu", "quadrupole_coupling_size_MHz": 5.85, "highest_NQR_line_MHz": 3.32}, "Cr": {"Vzz_1e21_V_per_m2": -1.79, "asymmetry": 0.65, "isotope": "53Cr", "quadrupole_coupling_size_MHz": 6.51, "highest_NQR_line_MHz": 3.48}, "S1": {"Vzz_1e21_V_per_m2": -2.22, "asymmetry": 0.77, "isotope": "33S", "quadrupole_coupling_size_MHz": 3.72, "highest_NQR_line_MHz": 2.04}, "S2": {"Vzz_1e21_V_per_m2": -1.84, "asymmetry": 0.65, "isotope": "33S", "quadrupole_coupling_size_MHz": 3.09, "highest_NQR_line_MHz": 1.65}, "S3": {"Vzz_1e21_V_per_m2": 2.67, "asymmetry": 0.9, "isotope": "33S", "quadrupole_coupling_size_MHz": 4.49, "highest_NQR_line_MHz": 2.53}}}, "structure": {"cell": {"a": 7.368, "b": 3.668, "c": 8.228, "beta": 104.81}, "sites": [["Ca", "2e", 0.2023, 0.25, 0.2525], ["Cu", "2e", 0.0857, 0.25, 0.5904], ["Cr", "2e", 0.669, 0.25, 0.1559], ["S", "2e", 0.1151, 0.25, 0.8716], ["S", "2e", 0.554, 0.25, 0.8546], ["S", "2e", 0.7478, 0.25, 0.4676]], "relaxed_in": "r²SCAN", "starting_structure": "a calculated one from the Open Quantum Materials Database"}, "ground_state": {"method": "r²SCAN", "program": "dft", "energy_above_hull_meV_per_atom": 61, "magnetic_order": "antiferromagnetic"}, "notes_on_the_results": {"notes": ["By Löwdin's projections, Cu's d orbitals hold 9.77 electrons, and dxy + dx²−y² − (dxz + dyz)/2 − dz² is −0.01, with z along the axis of Vzz. These counts move charge from anions to cations, so they compare only between sites with like neighbours, and to about 0.03 electron. A positive imbalance makes Vzz more positive, but uneven p orbitals, which aren't counted, often outweigh it.", "Where the asymmetry is near 1, Vzz's sign and axis say little.", "The remaining notes are on the crystal's structure and ground state.", "Without a U, the gap in r²SCAN of a compound with moments on an open d shell can be several times too narrow."]}, "run_times": {"this_property": ["r²SCAN single point with electric field gradients (24 atoms, 96 k-points, spin-polarised): 44 s on 16 vCPUs (AMD EPYC).", "r²SCAN single point (24 atoms, 96 k-points, spin-polarised): 59 s on 16 vCPUs (AMD EPYC).", "Together these used 27 vCPU-minutes."]}}